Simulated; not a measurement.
{"formula": "CdGaSbSe", "space_group": "R3m", "property": "point defect", "of": {"defect": "Mn on Ga's site"}, "method": {"name": "HSE06 supercell at one k-point, with the atoms held where r²SCAN+rVV10 left them after a search in PBEsol, and corrected for its size", "program": "VASP 6.6.1, with our DFT code for the band gap and the permittivities, and pydefect 0.10.1 for the correction", "known_error": "Twelve levels of V to Ni in five semiconductors, none an oxide or halide, lay 0.2 eV too near the valence band on average and up to 0.75."}, "notes": ["Charges from +4 to −2 were calculated, in a supercell of 48 atoms whose images lie 11.4 Å apart. There, at one mean-value k-point, away from Γ, VASP relaxed 39 defect structures with PBEsol, and then, with r²SCAN+rVV10, the best at each charge that the defect held. A relaxation stops, often at its first step in the second functional, once it is predicted to gain under 4 meV more in the first or 8 meV in the second, and that gain is counted. One that runs out of steps may have up to 50 meV left. The size correction (after Kumagai and Oba) uses a static permittivity of 12.5 to 12.9 by axis.", "Where Mn has a partly filled d or f shell, its levels are less sure, since its structures and spins come from semilocal functionals, and a hybrid too can misplace such a shell.", "Only the nearest neighbours are listed, so longer bonds may be left out.", "The remaining notes are on the crystal's structure and ground state.", "Without spin–orbit coupling, a narrow gap in r²SCAN+rVV10 of a compound of Sb, Te, Hg or Tl can be too wide as well as too narrow.", "With spin–orbit coupling a gap in r²SCAN+rVV10 is usually too narrow, so it needn't be nearer the real one than the gap without."], "caution": "Some of these results are doubtful; see the notes after them.", "values": {"host_band_gap_eV": 0.97, "stable_charges": [0, -1], "transition_levels": [{"charges": "0/-1", "above_valence_band_eV": null, "below_conduction_band_eV": null}]}, "structure": {"cell": {"a": 4.305, "c": 21.238}, "sites": [["Cd", "3a", 0, 0, 0], ["Ga", "3a", 0, 0, 0.4956], ["Sb", "3a", 0, 0, 0.8692], ["Se", "3a", 0, 0, 0.3799]], "relaxed_in": "r²SCAN+rVV10", "starting_structure": "a guess, made by putting other elements into a structure that a learned potential had relaxed, and scaling its cell"}, "ground_state": {"method": "r²SCAN+rVV10", "program": "our DFT code", "energy_above_hull_meV_per_atom": 13, "magnetic_order": "none"}, "notes_on_the_results": {"notes": ["VASP then ran HSE06 on four of the defect's structures and on the perfect cell, with the atoms held. Those are the states that were stable in r²SCAN or might become so, with any other spin that lay lowest in PBEsol but that neither of the two could hold, and the hybrid hasn't tested any other charge. The valence-band top is the perfect cell's highest level, moved by r²SCAN's step from its k-point to the true top, and the gap of 1.0 eV is HSE06's by our DFT code. These values leave out spin–orbit coupling, which narrows the ground state's gap by 0.20 eV.", "A carrier is widely spread in the hybrid. In so small a cell its exchange with itself and the size correction then make its level too deep, so that isn't settled. In our tests such acceptors came out 0.15 to 0.35 eV deeper than measured.", "As the Fermi level rises through the gap, the defect's charge goes from 0 to −1. (0/−1) isn't settled, and came out 0.25 eV above the valence-band top and 0.72 eV below the conduction-band bottom. No positive state was found to be stable in the gap.", "Counting from the valence-band top, the study from r²SCAN+rVV10's energies, in the same gap, has (0/−1) at 0.20 eV.", "At a charge of 0, with four unpaired electrons and 89% of the atoms' spin on one Mn, it has 1 Se at 2.41 Å and 3 Sb at 2.67 Å, where Ga had 1 Se at 2.46 Å and 3 Sb at 2.63 Å, and lies 0.3 Å off the site. At a charge of −1, with five unpaired electrons and 96% of the atoms' spin on one Mn, it has 1 Se at 2.44 Å and 3 Sb at 2.68 Å, where Ga had 1 Se at 2.46 Å and 3 Sb at 2.63 Å.", "In HSE06 some of the charge is in a band at a charge of +4 and +1, so those are left out.", "At a charge of 0 a carrier has a wide orbital, which in so small a cell gains up to 0.10 eV too much by exchange with itself, so it may be bound that much less."]}, "run_times": {"this_property": ["Our DFT code, r²SCAN single point, 2 runs (4 atoms): 6 s (108 k-points) and 8 s (392 k-points) on 4 vCPUs (AMD EPYC).", "Our DFT code, r²SCAN single point with band energies, 4 runs (4 atoms, 196 k-points): from 7 s (bands at 21 k-points) to 24 s (bands at 150 k-points) on 4 vCPUs (AMD EPYC), summing to 47 s.", "Our DFT code, HSE06 single point with band energies (4 atoms, 196 k-points, bands at 3 k-points): 65 s on 16 vCPUs (AMD EPYC).", "Our DFT code, r²SCAN single point with band energies (4 atoms, 196 k-points, bands at 4 k-points): 8 s on 4 vCPUs (AMD EPYC).", "Our DFT code, r²SCAN DFPT Γ-point phonons, permittivity and Born charges with their ground state (4 atoms, 392 k-points, further k-points of its own for the field's response): 49 s on 16 vCPUs (AMD EPYC).", "pydefect, finite-size charge corrections, 42 runs: 1 to 3 s each on 4 vCPUs, summing to 82 s.", "Its runs, timed or not, include those on the perfect crystal, and the semilocal search for the defect's structures."]}}